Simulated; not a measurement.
{"formula": "Zr2Si", "space_group": "Pnma", "property": "electric field gradients and quadrupole couplings", "method": {"name": "r²SCAN", "program": "dft", "known_error": "In our tests on 74 crystals, none a known magnet or with a U, 83 quadrupole couplings lay typically 10% from the measured ones, but small ones can be far off, and in four salts with nearly degenerate d orbitals Fe's Mössbauer splittings were mostly 1.6 to 3 times too large."}, "notes": ["The gradients are for atoms at rest. Vzz is the tensor's principal value of largest size. A coupling is the size of eQVzz/h, for the isotope's tabulated quadrupole moment Q (Stone, IAEA, INDC(NDS)-0833, 2021). A site's number counts its element's sites in the structure's order.", "The gradients are those of the magnetic state, whose order, uneven filling of the orbitals or slight distortion can give a site a gradient or an asymmetry that the structure's symmetry forbids. Where it makes a site's atoms differ, the largest is given. An NQR line leaves out the hyperfine field of that order, which would split it."], "caution": "Some of these results are doubtful; see the notes after them.", "structure": {"cell": {"a": 7.122, "b": 3.869, "c": 8.649}, "sites": [["Zr", "4c", 0.0429, 0.25, 0.1664], ["Zr", "4c", 0.1355, 0.25, 0.5646], ["Si", "4c", 0.2428, 0.25, 0.8669]], "relaxed_in": "r²SCAN", "starting_structure": "a calculated one from the Open Quantum Materials Database"}, "values": {"sites": {"Zr1": {"Vzz_1e21_V_per_m2": -1.85, "asymmetry": 0.2, "Vzz_axis": "along c", "isotope": "91Zr", "quadrupole_coupling_size_MHz": 7.85, "highest_NQR_line_MHz": 2.34}, "Zr2": {"Vzz_1e21_V_per_m2": 3.89, "asymmetry": 0.86, "Vzz_axis": "at 52° to its shortest bond (to Si)", "isotope": "91Zr", "quadrupole_coupling_size_MHz": 16.6, "highest_NQR_line_MHz": 4.48}, "Si": {"Vzz_1e21_V_per_m2": -1.88, "asymmetry": 0.47}}}, "ground_state": {"method": "r²SCAN", "program": "dft", "energy_above_hull_meV_per_atom": 122, "magnetic_order": "antiferromagnetic", "kind_of_order_is_decided_in_this_method": false}, "notes_on_the_results": {"notes": ["At Si, a coarser mesh of k-points may change the gradient by up to a quarter, or by 0.04 × 10²¹ V/m² where it is small.", "Where the asymmetry is near 1, Vzz's sign and axis say little.", "The remaining notes are on the crystal's structure and ground state.", "The crystal's relaxation moved far from the starting structure.", "The crystal lies 122 meV per atom above another structure of this formula, a measured one (COD 2310931) in space group I4/mcm.", "The magnetic order is undecided, since the lowest states are too close to rank with confidence. DFT often gives a metal weak moments that the real one lacks, so this one's may not be real."]}, "run_times": {"this_property": ["r²SCAN single point with electric field gradients, 2 runs (12 atoms, spin-polarised): 64 s (360 k-points) and 1.9 min (840 k-points) on 16 vCPUs (Intel Xeon)."]}}